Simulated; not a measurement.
{"formula": "Mg2OsH6", "space_group": "Fm-3m", "property": "phonon spectrum", "method": {"name": "harmonic phonons by finite displacements in r²SCAN", "program": "Our DFT code for the forces and phonopy 4.13 for the interpolation, with our own scripts for the force constants and sums", "known_error": "In our tests of r²SCAN, 11 of 136 crystals with a measured structure had an imaginary mode, and in 7 crystals whose lowest mode was at 20i to 73i cm⁻¹, VASP's lay within 9 cm⁻¹ of it."}, "notes": ["The force constants are from frozen waves at 11 distinct wavevectors, on a superlattice that is at least 23 Å across.", "The LO–TO splitting is from Born charges and ε∞ found by perturbation theory in our DFT code with r²SCAN.", "The zone's boundary is listed only where a wave doubles the cell.", "The dispersion's lines are in the reciprocal axes of the conventional cell, and run from Γ up to the wave that doubles the primitive cell. A point with * is interpolated, which is least sure for the lowest branches, and can make a real mode imaginary. At ζ = 0 the longitudinal modes have their shift for that direction.", "A negative frequency is an imaginary one.", "The values leave out spin–orbit coupling.", "The remaining notes are on the crystal's structure and ground state.", "The gap in r²SCAN is typically 20 to 30% too narrow, by our tests.", "With spin–orbit coupling a gap in r²SCAN is usually too narrow, so it needn't be nearer the real one than the gap without."], "caution": "Some of these results are doubtful; see the notes after them.", "values": {"has_imaginary_modes": true, "most_imaginary_frequency_cm-1": -116, "most_imaginary_at": "Γ", "highest_frequency_cm-1": 2152, "optical_frequencies_at_gamma_cm-1": [-116, -116, -116, 171, 171, 171, 217, 217, 217, 763, 763, 763, 816, 816, 816, 844, 844, 844, 1889, 1889, 1889, 2089, 2089, 2151], "frequencies_at_zone_boundary_cm-1": {"X": [-94, 119, 119, 154, 157, 157, 164, 236, 236, 358, 471, 471, 721, 754, 754, 755, 755, 812, 824, 830, 830, 1888, 1888, 1888, 2094, 2105, 2152], "L": [89, 89, 157, 194, 194, 203, 203, 225, 289, 317, 342, 342, 721, 753, 753, 782, 782, 790, 824, 824, 867, 1847, 1847, 1973, 2112, 2112, 2120]}, "dispersion_cm-1": {"(ζ, 0, 0)": {"ζ = 0": [-116, -116, -116, 0, 0, 0, 171, 171, 217, 217, 217, 309, 763, 763, 763, 816, 816, 816, 844, 844, 857, 1889, 1889, 1927, 2089, 2089, 2151], "ζ = 1/2": [-105, 77, 77, 120, 167, 167, 188, 226, 226, 315, 315, 331, 743, 758, 758, 790, 790, 813, 838, 838, 843, 1889, 1889, 1905, 2091, 2116, 2137], "ζ = 1": [-94, 119, 119, 154, 157, 157, 164, 236, 236, 358, 471, 471, 721, 754, 754, 755, 755, 812, 824, 830, 830, 1888, 1888, 1888, 2094, 2105, 2152]}, "(ζ, ζ, 0)": {"ζ = 0": [-116, -116, -116, 0, 0, 0, 171, 171, 217, 217, 217, 309, 763, 763, 763, 816, 816, 816, 844, 844, 857, 1889, 1889, 1927, 2089, 2089, 2151], "ζ = 1/2": [92, 108, 139, 164, 188, 199, 207, 244, 302, 309, 323, 334, 733, 753, 763, 785, 786, 787, 815, 835, 854, 1846, 1888, 1933, 2112, 2116, 2122], "ζ = 1": [-94, 119, 119, 154, 157, 157, 164, 236, 236, 358, 471, 471, 721, 754, 754, 755, 755, 812, 824, 830, 830, 1888, 1888, 1888, 2094, 2105, 2152]}, "(ζ, ζ, ζ)": {"ζ = 0": [-116, -116, -116, 0, 0, 0, 171, 171, 217, 217, 217, 309, 763, 763, 763, 816, 816, 816, 844, 844, 857, 1889, 1889, 1927, 2089, 2089, 2151], "ζ = 1/4*": [64, 64, 108, 179, 179, 203, 210, 210, 221, 221, 221, 301, 745, 761, 761, 801, 801, 802, 833, 833, 863, 1867, 1867, 1948, 2101, 2101, 2137], "ζ = 1/2": [89, 89, 157, 194, 194, 203, 203, 225, 289, 317, 342, 342, 721, 753, 753, 782, 782, 790, 824, 824, 867, 1847, 1847, 1973, 2112, 2112, 2120]}}, "density_of_states": {"bin_width_cm-1": 200, "percent_of_modes": [23, 19, 2, 20, 13, 0, 0, 0, 0, 11, 11], "percent_imaginary": 0.4}, "mean_frequency_cm-1": null, "zero_point_energy_meV_per_atom": null, "vibrational_entropy_J_per_K_mol_atoms": null, "isochoric_heat_capacity_J_per_K_mol_atoms": null}, "structure": {"cell": {"a": 6.644}, "sites": [["Mg", "8c", 0.25, 0.25, 0.25], ["Os", "4a", 0, 0, 0], ["H", "24e", 0.2534, 0, 0]], "relaxed_in": "r²SCAN", "starting_structure": "a calculated one from the Materials Project"}, "ground_state": {"method": "r²SCAN", "program": "our DFT code", "energy_above_hull_meV_per_atom": 0, "magnetic_order": "none"}, "notes_on_the_results": {"notes": ["There are imaginary modes at 3 of the 11 wavevectors that were calculated. The lowest calculated mode is 116i cm⁻¹ at Γ. It has 100% of its kinetic energy on H. H moves furthest. So the crystal would distort at 0 K, unless zero-point motion prevents it. Heat can make such a structure stable, which harmonic phonons can't show.", "The optical frequencies at Γ are without the shift of the longitudinal modes, which takes none above the highest.", "The sums over the modes don't count as values, since they need every mode to be real. With every imaginary mode, which is 0.4% of all, taken as a real one of the same size, the sums over the zone give a mean frequency of 803 cm⁻¹, a zero-point energy of 149.3 meV per atom, and at 298 K an entropy of 13.4 and a heat capacity of 12.9 J/(K·mol of atoms). The lowest gap in the spectrum runs from 471 to 721 cm⁻¹."]}, "run_times": {"this_property": ["Our DFT code, r²SCAN single point, 12 runs: from 6 s (9 atoms, 128 k-points) to 17 s (18 atoms, 64 k-points) on 4 vCPUs (AMD EPYC), summing to 2.5 min.", "Our DFT code, r²SCAN single point, 44 runs: from 7 s (36 atoms, 32 k-points) to 21 s (72 atoms, 16 k-points) on 16 vCPUs, summing to 10 min.", "Our DFT code, r²SCAN DFPT permittivity and Born charges with their ground state (9 atoms, 5×5×5 k-mesh, further k-points of its own for the field's response): 12 s on 4 vCPUs (AMD EPYC).", "phonopy, phonon spectrum and thermal properties from given force constants (9 atoms): 4 s on 4 vCPUs (AMD EPYC).", "phonopy, phonon density of states from given force constants (9 atoms): 9 s on 4 vCPUs (AMD EPYC).", "phonopy, phonon dispersion from given force constants (9 atoms): 3 s on 4 vCPUs (AMD EPYC).", "Together these used 2.9 vCPU-hours."]}}